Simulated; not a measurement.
{"formula": "Fe3Al", "space_group": "P6_3/mmc", "property": "magnetic ground state among collinear orders", "method": {"name": "r²SCAN", "program": "dft", "known_error": "On metals of V to Ni other than oxides and halides in our tests, it told rightly whether a magnet has a net moment or is an antiferromagnet in 82 of 96, made strong magnets' net moments 14% too large on average, and gave moments to 13 of 22 that have no magnetic order. Its competing phases and elements may have used any of our builds. Put on one zero, their energies agreed within 0.13 meV per atom in nine of ten, but about one magnetic run in fifty ended in another state."}, "notes": ["The moments are spins alone, and a site's is that within a sphere whose radius is about 0.4 of its atom's shortest bond.", "Moments that are too large can reverse the polarisation's sign, as they do in iron.", "r²SCAN puts the magnetic metals Cr, Fe and Co too low in energy beside many of their compounds, so one that has been made can seem unstable, most of all where that element is among its competing phases.", "In our tests r²SCAN made most magnetic metals' net moments too large, a few by over half. A weak moment can be several times too large, and even a large one may not be real."], "caution": "Some of these results are doubtful; see the notes after them.", "structure": {"cell": {"a": 5.172, "c": 4.23}, "sites": [["Fe", "6h", 0.841, 0.682, 0.25], ["Al", "2c", "1/3", "2/3", 0.25]], "relaxed_in": "r²SCAN", "starting_structure": "a calculated one from the Open Quantum Materials Database"}, "values": {"magnetic_order": "ferromagnetic", "kind_of_order_is_decided_in_this_method": true, "net_moment_μB_per_formula_unit": 7.34, "magnetisation_T": 1.74, "site_moments_μB": {"Fe": 2.6, "Al": -0.16}, "spin_polarisation_at_fermi_level_percent": -23, "list_of_orders": [{"order": "parallel spins", "energy_meV_per_magnetic_atom": 0}, {"order": "spins opposed in none of the Fe–Fe pairs at 2.47 Å, none at 2.55 Å and 2/3 at 2.70 Å", "energy_meV_per_magnetic_atom": 58}, {"order": "spins opposed in none of the Fe–Fe pairs at 2.47 Å, half at 2.55 Å and none at 2.70 Å", "energy_meV_per_magnetic_atom": 166}, {"order": "spins opposed in 2/3 of the Fe–Fe pairs at 2.47 Å, 1/3 at 2.55 Å and none at 2.70 Å", "energy_meV_per_magnetic_atom": 234}]}, "measured": ["Measured on Fe3Al (phase not stated): ordered moment 1.46 μB (for Fe, Fe_A site, simple-cubic sublattice, neutron diffraction).", "Measured on Fe3Al (phase not stated): ordered moment 1.5 μB (for Fe, 0 K, site A).", "Measured on Fe3Al (ordered bcc, Fm-3m): ordered moment 2.14 μB (for Fe, Fe site with eight Fe neighbours).", "Measured on Fe3Al (Fm-3m): saturation magnetisation 1.1 T (293 K).", "Measured on Fe3Al (Fm-3m): saturation magnetisation 1.4 T.", "Measured on Fe3Al (phase not stated): saturation magnetisation 1.4 T (13 wt% Al).", "Measured on Fe3Al (Fm-3m): saturation moment per atom 1.3 μB."], "ground_state": {"method": "r²SCAN", "program": "dft", "energy_above_hull_meV_per_atom": 50}, "notes_on_the_results": {"notes": ["By their coarse meshes of k-points, the list's energies can be several meV off.", "The polarisation is averaged over about 0.1 eV, and is negative since it favours the minority spin.", "The crystal lies 50 meV per atom above another structure of this formula, one from our own calculations in space group R-3m.", "This is the lowest state found from 11 collinear starts. The list's distances and energies, per Fe, are from rougher runs with fewer k-points, on the structure relaxed from parallel spins. With the two compared states relaxed and with the full k-points, the best other state lies 55 meV per Fe higher. The list leaves out further states, from +245 up."]}}